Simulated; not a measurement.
{"formula": "Cs2AgInCl6", "space_group": "Fm-3m", "property": "relaxed structure and ground state", "method": {"name": "B3LYP", "program": "dft", "in_general": "The crystal is relaxed with density functional theory in a plane-wave PAW code, using B3LYP, a hybrid functional that was fitted to molecules, with a fifth of exact exchange, with spin. DFT starts from a learned potential's guess (PET-MAD or PET-OMat) where that lies near the starting structure, and from the starting structure too where the guess goes far. A few collinear magnetic orders are tried wherever a moment survives, and the relaxation keeps the starting symmetry unless such an order lowers it. All this is at 0 K, for perfectly ordered crystals, without zero-point energy, spin–orbit coupling, a Hubbard U or long-range dispersion forces. Here r²SCAN relaxes each crystal first and searches its magnetic orders. B3LYP then relaxes it again on a coarser k-mesh, and its energy is corrected to the usual mesh by the change that r²SCAN shows between the two. In HSE06, where we tested it, that leaves an error of about 2 meV per atom in an insulator, and up to 20 in a metal. Where both functionals give a crystal no moments and a gap of over 0.15 eV, and r²SCAN shows that the coarser mesh displaces its structure, that is corrected in the same way."}, "values": {"volume_Å3_per_atom": 31.44, "density_g_per_cm3": 3.7, "formation_energy_eV_per_atom": -1.557, "band_gap_eV": 2.78, "least_direct_gap_eV": 2.78, "magnetic_order": "none"}, "structure": {"cell": {"a": 10.794}, "sites": [["Cs", "8c", 0.25, 0.25, 0.25], ["Ag", "4a", 0, 0, 0], ["In", "4b", 0.5, 0.5, 0.5], ["Cl", "24e", 0.262, 0, 0]], "relaxed_in": "B3LYP", "starting_structure": "a measured one from the Crystallography Open Database", "before_relaxation": {"space_group": "Fm-3m", "cell": {"a": 10.469}, "sites": [["Cs", "8c", 0.25, 0.25, 0.25], ["Ag", "4a", 0, 0, 0], ["In", "4b", 0.5, 0.5, 0.5], ["Cl", "24e", 0.2602, 0, 0]]}}, "measured": ["Measured at 213 K: a = 10.469 Å (Tran et al., Materials Horizons, 2017; COD 1546186). The relaxed volume is 9.6% larger. In the measured cell, the relaxed fractional coordinates put every atom within 0.02 Å of its measured place."], "notes_on_the_results": {"notes": ["Relaxed Cs₂AgInCl₆: space group Fm-3m, 10 atoms in the primitive cell, 31.44 Å³ per atom, 3.70 g/cm³", "Neighbours: Cs has 12 Cl at 3.82 Å [CsCl₁₂ cuboctahedron]. Ag has 6 Cl at 2.83 Å [AgCl₆ octahedron]. In has 6 Cl at 2.57 Å [InCl₆ octahedron]. Cl has 1 In at 2.57 Å, 1 Ag at 2.83 Å (In–Cl–Ag 180°) and 4 Cs at 3.82 Å.", "Formation energy: −1.557 eV per atom, from bcc Cs (space group Im-3m), fcc Ag (space group Fm-3m), tetragonal In (space group I4/mmm) and Cl₂ molecules.", "Magnetism: no moments.", "r²SCAN had relaxed the crystal to 29.11 Å³ per atom.", "Band gap (B3LYP): 2.78 eV, direct, at Γ. On this structure r²SCAN's gap is 1.76 eV, and direct."]}, "run_times": {"this_calculation": ["r²SCAN single point, 4 runs (10 atoms): from 5 s (16 k-points) to 8 s (5×5×5 k-mesh) on 4 vCPUs (Intel Xeon), summing to 26 s.", "r²SCAN relaxation (10 atoms, 3×3×3 k-mesh, 3 steps): 7 s on 4 vCPUs (Intel Xeon).", "B3LYP relaxation (10 atoms, 16 k-points, 5 steps): 24 s on 16 vCPUs (AMD EPYC).", "r²SCAN single point with band energies, 2 runs (10 atoms, 3×3×3 k-mesh): 7 s (bands at 2 k-points) and 10 s (bands at 20 k-points) on 4 vCPUs (Intel Xeon).", "B3LYP single point (10 atoms, 3×3×3 k-mesh): 7 s on 16 vCPUs (AMD EPYC).", "Together these used 12 vCPU-minutes."]}}